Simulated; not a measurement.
{"formula": "Pd2InAl", "space_group": "P2_1", "property": "Bader charges", "method": {"name": "r²SCAN, with Bader's analysis of the density", "program": "our DFT code", "known_error": "In our tests on over 100 crystals, our DFT code's and VASP's mean charges of an element differed by 0.01 e in the median, and by about 0.3 e at most, in perchlorates, where our DFT code's match a calculation with all the electrons."}, "notes": ["A Bader charge is not an oxidation state: in a salt it's usually smaller, and in an alloy it also counts how the atoms share the space.", "Our own script averages the atoms' charges, and gives any maximum of the density on a bond between two like atoms of a non-metal or metalloid to those atoms.", "Electrons between the atoms, as in an electride, count as an atom's unless the density has a maximum there."], "caution": "The crystal's structure or ground state is in some doubt; see the notes after the results.", "structure": {"cell": {"a": 5.047, "b": 5.063, "c": 5.076, "beta": 91.92}, "sites": [["Pd", "2a", 0.1354, 0, 0.3783], ["Pd", "2a", 0.3443, 0.7158, 0.9078], ["In", "2a", 0.3435, 0.5055, 0.4076], ["Al", "2a", 0.1566, 0.1965, 0.9119]], "relaxed_in": "r²SCAN", "starting_structure": "a calculated one from the Open Quantum Materials Database"}, "values": {"mean_charges_e": {"Pd": -1.1, "In": 0.58, "Al": 1.62}, "mean_basin_volumes_Å3": {"Pd": 20.3, "In": 16.0, "Al": 8.3}}, "ground_state": {"method": "r²SCAN", "program": "our DFT code", "energy_above_hull_meV_per_atom": 55, "magnetic_order": "none"}, "notes_on_the_results": {"notes": ["The remaining notes are on the crystal's structure and ground state.", "Another structure of this formula, one from Alexandria in space group P4/mmm, lies 41 meV per atom below the crystal."]}, "run_times": {"this_property": ["Our DFT code, r²SCAN single point with Bader charges (8 atoms, 686 k-points): 19 s on 16 vCPUs (AMD EPYC)."]}}